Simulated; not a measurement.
{"film": "amorphous In–Ga–Zn oxide (In:Ga:Zn = 2:1:3)", "defect": "an added H₂ molecule", "series": "H₂ molecules in amorphous In–Ga–Zn oxide (In:Ga:Zn = 2:1:3), from site to site", "method": "Plane-wave PAW DFT in our DFT code, at the one k-point (¼, ¼, ¼) and at the film's own fixed lattice. r²SCAN found the structures, with the middle of a smooth cutoff at 330 eV in the searches and then at 540 eV. HSE06, DD-PBE0 and HISS are single points at those structures, at 510 eV. DD-PBE0 has 1/ε∞ = 0.26 of exact exchange, by the film's calculated ε∞, and HISS is a double range-separated hybrid. An even number of electrons was relaxed without spin, and then tested for a lower magnetic state in r²SCAN, but in the hybrids only at saddles with a narrow gap. \"HSE06, relaxed\" is no single point, but has each structure converged again in HSE06. At each charge DFT relaxed starting structures about the site, and for a full shell that stayed there a learned potential proposed more. The lowest form at the site was taken, which needn't be the lowest in the cell. Where hops were searched, it then settled, step by step, into any lower minimum that it reaches with its electrons kept, either over less than 0.2 eV or, if that minimum is no hop away, by a way no higher than its lowest hop. Values are for the settled form unless they say otherwise. Only intact H₂ was searched, and a split pair may lie lower. Its turning is treated as a harmonic vibration, which is crude in a wide void. A formation energy has the Fermi level at the conduction edge, counts O from ½O₂ and H from ½H₂ at rest, and has Kumagai and Oba's correction for a charge's images. A level (q/q′) is the Fermi level at which those charges tie. Levels are counted from the same method's conduction edge in the perfect cell, with its atoms at rest, so a negative one is in the gap and a positive one in the band. That edge is at Γ, from a 2×2×2 mesh. Electrons that spread over more than a quarter of the atoms are the band's, and give no value. Atoms' shares and charges, lengths and harmonic wavenumbers are r²SCAN's. A free energy adds the ideal gas and three modes for each atom that comes or goes, and no other change in the film's vibrations or edges. To see whether the glass itself had relaxed, each full shell's form was undone, with any missing O put back in the best of up to 25 holes. A form one hop away wasn't, and may include such a gain. It's the end of one of the lowest few hops, and others may end lower. In, Ga and Zn count as bonded to O within 2.65, 2.35 and 2.5 Å, and to H within 2.45, 2.2 and 2.25. A bond to O is broken or made if it passes that by 0.15 Å on both sides. Coordinates are in Å from the O, the vacant site, the H or the middle of two H.", "film's_making": "The film is modelled by 7 cubic, periodic and stoichiometric cells of 162 atoms, with no surface and no hydrogen of their own. A learned potential cooled each from a melt, at 10 K/ps from 1,900 to 700 K, at no pressure. 3 more of this film's cells were dropped for beginning to crystallise. r²SCAN relaxed the cells to zero pressure, though a cube keeps a shear stress of about 1 GPa, and aged them: it put a vacancy (neutral, and +2) or a proton at each O, or a hydride beside each metal atom, relaxed, undid that and relaxed again, and kept any form that was over 0.04 eV lower with no O–O or metal–metal bond. A wider search can still find lower ones. A sputtered or ALD film isn't made so, and its structure may differ.", "known_errors": "At 34 sites r²SCAN's search was repeated with twice the effort and another seed. Of their 60 forms, 49 kept their energy within 0.05 eV. Seven came out lower, by up to 0.4 eV (about 30% of r²SCAN's gap), and four higher, by up to 0.75. Forms in five compositions were relaxed again in cells eight times as large, in r²SCAN at the lower cutoff and with no new search. Some bare vacancies then gave their electrons to the band, and fell by 0.4 to 1.5 eV (30% of r²SCAN's gap or more), so the small cell can hold forms that a film wouldn't. They were all three neutral ones whose filled level lay within 0.3 eV of the conduction edge, three of 13 from there to 0.7, and seven of nine at +1 within 0.6, but none of 13 deeper forms. With electrons kept at the defect, 39 levels moved by 0.05 eV (root mean square; 4% of that gap), and 81 formation energies by 0.06, but 20 others, in which more than five atoms move over 0.5 Å, by 0.18 (15%). At the same structures, 16 r²SCAN levels differed in VASP by 0.04 eV, and 40 formation energies by 0.07 (root mean squares; 3 and 5% of the gap). From each method's conduction edge, 29 levels lay on average 0.57 eV higher in r²SCAN than in the RPA with G₀W₀'s edge, and 0.40 higher in HSE06 (19 and 14% of G₀W₀'s gap). DD-PBE0's and HISS's differed from the RPA's by 2 and 5% of it (root mean squares), though their gaps are 17% wider.", "lab_check": "We found no measured energy of H₂ in such a film, so that is unchecked. In crystalline ZnO, r²SCAN's harmonic H–H stretch was 1.4% under the one that measured lines imply.", "cell": {"atoms": "In24 Ga12 Zn36 O90", "side_Å": 12.63, "film's_density_g/cm³": 6.06}, "site": "cell 4, site 134, an O that was chosen beside its cell's widest void", "cell's_gap_eV": {"r²SCAN": 1.13, "HSE06": 2.23, "DD-PBE0": 3.02, "HISS": 3.15, "HSE06, relaxed": 2.29}, "charges": [{"charge": "0", "starting_structures": "33, of which 8 went to another place or bonding", "hydrogen_is": "H₂", "hydrogen": [{"nearest_O_Å": 2.151, "other_H_Å": 0.754, "Bader_charge_e": 0.06}, {"nearest_O_Å": 2.611, "other_H_Å": 0.754, "Bader_charge_e": -0.07}], "from_the_chosen_site_Å": 2.76, "film's_change": {"furthest_move": "O by 0.09 Å"}, "atoms_within_3.5_Å_xyz": "H 0.10 -0.27 -0.25; H -0.10 0.27 0.25; Zn -1.91 -0.75 1.27; O 1.38 -1.98 -0.42; Zn -1.81 1.10 -1.39; Zn 1.20 -1.93 1.47; Zn 0.95 2.58 -0.04; O 2.47 1.33 0.07; O -0.86 2.62 -0.60; O -2.72 0.76 0.32; O -0.52 -1.77 2.24; O -0.75 1.27 2.57; O -1.76 -0.55 -2.39; O 0.97 1.11 -2.81; In 3.05 -0.65 -0.67; Zn -2.00 -2.24 -1.52; O 2.84 -0.77 1.72; In -1.89 2.63 1.31", "H's_wavenumbers_cm⁻¹": [4188, 570, 535, 487, 396, 238], "formation_energy_eV": {"r²SCAN": 0.14, "HSE06": 0.25, "DD-PBE0": 0.24, "HISS": 0.17, "HSE06, relaxed": 0.28}, "a_lower_form_one_hop_away": {"hop": "from H₂ to one H on metal and a hydroxyl", "barrier_in_r²SCAN_eV": 0.42, "formation_energy_eV": {"r²SCAN": -0.12, "HSE06": -0.05, "DD-PBE0": -0.06, "HISS": -0.1, "HSE06, relaxed": -0.02}}, "to_add_for_a_free_energy_eV": {"for its H, against 0.05 bar of H₂": {"100 °C": 0.6, "250 °C": 0.81, "400 °C": 1.01}}}], "note_on_the_runs": "A run of rough relaxations has up to four, with the time of all and the steps of the longest.", "run_times": ["rough r²SCAN relaxations of a search, in our DFT code, 10 runs (162 to 164 atoms): 98 to 1,035 s each on 4 vCPUs (AMD EPYC, Intel Xeon).", "relaxations with a learned potential, and not DFT (164 atoms): 7 s on one shared H100.", "r²SCAN relaxation and single point, in our DFT code (164 atoms): 464 s on 8 vCPUs (Intel Xeon).", "single points in HSE06, DD-PBE0, HISS, with the search for lower states, in our DFT code (164 atoms): 50 s on one H100.", "HSE06 relaxation and single point, in our DFT code (164 atoms): 27 s on one H100.", "r²SCAN force constants by finite differences, in our DFT code (164 atoms): 276 s on 8 vCPUs (AMD EPYC).", "the molecule H₂ in each method, in our DFT code (2 atoms): 46 s on one H200.", "rough r²SCAN relaxations of a search, in our DFT code (162 atoms): 7 s on one H200.", "r²SCAN relaxation and single point, in our DFT code (162 atoms): 18 s on one H200.", "single points in HSE06, DD-PBE0, HISS, with the search for lower states, in our DFT code (162 atoms): 35 s on one H200.", "HSE06 relaxation and single point, in our DFT code (162 atoms): 26 s on one H200.", "single points in r²SCAN, HSE06, DD-PBE0, HISS, with the search for lower states, in our DFT code (162 atoms): 97 s on one H200.", "single points in HSE06, with the search for lower states, in our DFT code (162 atoms): 31 s on one H200."]}